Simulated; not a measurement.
{"material": "La₂Sb on 3C-SiC(001)", "family": "contacts to silicon carbide", "design": {"semiconductor": "3C-SiC", "face": "(001)", "contact": "La2Sb"}, "name": "La₂Sb on 3C-SiC(001)", "semiconductor": "3C-SiC", "semiconductor_face": "(001)", "contact": "La2Sb", "contact_structure": "relaxed from COD 2106121", "contact_space_group": "I4/mmm", "spin": "none, so any magnetic order is left out", "terminating_element": null, "segregated_element": null, "method": "Periodic cells of alternating semiconductor and contact, each with two interfaces and its own orientation of the contact, which takes the strain. The learned potential PET-MAD chose each cell's endings and arrangement. Our DFT code then relaxed all but the semiconductor's middle in r²SCAN (PAW, 480 eV). A barrier joins r²SCAN's Fermi level to the bulk's HSE06 band edges through the electrostatic potential in that middle, with spin–orbit coupling in the valence edge. It and the interface energy are means of the cell's two interfaces. The interface energy is against the bulk semiconductor and the strained contact, whose strain energy is the learned potential's, at the chemical potentials given, which are in the middle of any range that is left free, and against the pure element for any added atoms. That with no reservoir has each cell at the potentials that favour it least, of those that the two crystals allow. A relaxation has settled once its forces are under 0.12 eV/Å and the next step promises under 0.03 eV, or once they are under 0.35 eV/Å and two steps have gained under 0.03 eV.", "check_against_measurements": {"summary": "This method failed its comparison with measurements on such contacts. Against 8 published barriers of cleanly laid or reacted contacts on bare 6H-SiC, it was 0.39 eV off (root mean square), and 0.18 eV too high on average. Seven more, on oxygen-covered 3C-SiC, were 0.71 eV too low. Over all 15, the difference between two contacts was 0.51 eV off, which is worse than the 0.41 eV of predicting none, and had the right sign in only 12 of 23 pairs that differ by 0.2 eV or more. Most compounds, and interface energies, are unchecked. The calculated gaps are 0.11 to 0.14 eV under the measured ones in Hara's thesis (Kyoto University). So these values are this method's, and aren't known to be a real contact's.", "properties": {}}, "notes": ["every interface is clean and at 0 K; the search lets the outer 3 to 4 Å of each crystal mix, which for a reactive metal can take up most or all of the contact, as that may be only 11 Å thick", "the search is short and can miss the lowest arrangement, and the barriers have no image lowering or band bending", "the k-mesh is shifted to leave out the zone's centre, so states at a band's very edge aren't sampled; a negative barrier means that the Fermi level lies in the band, and its size is rough", "VASP supplied the band edges' small steps from the k-mesh to the true extrema, and the spin–orbit shift"], "electron_barrier_eV": 0.34, "hole_barrier_eV": 1.88, "hse06_band_gap_eV": 2.22, "interface_energy_J_per_m2": 1.44, "interface_energy_with_no_reservoir_J_per_m2": 2.03, "values_are": "means over the cells", "cells_without_a_result": 0, "barrier_standard_error_eV": 0.19, "barrier_standard_error_is": "from the 0.27 eV by which such a contact's cells usually scatter", "chemical_potentials_against_the_elements_eV": {"Si": -0.36, "C": -0.36, "La": -0.81, "Sb": -1.62}, "cells": [{"contact_face": "(001)", "contact_strains_percent": [-6.4, -6.4], "area_angstrom2": 37.9, "formula": "C40La17Sb8Si44", "electron_barrier_eV": 0.44, "hole_barrier_eV": 1.78, "interface_energy_J_per_m2": 1.38, "rough_electron_barriers_at_the_semiconductors_upper_and_lower_faces_from_the_field_in_its_middle_eV": [0.36, 0.52], "k_mesh": [4, 4, 1], "largest_force_eV_per_angstrom": 0.335, "relaxation_settled": true, "thickest_mixed_layer_angstrom": 0.0, "contact_atoms": 25, "contact_atoms_over_3.6_angstrom_from_the_semiconductors": 20, "structure_from_the_learned_potential": {"lattice_angstrom": [[6.157, 0.0, 0.0], [0.0, 6.157, 0.0], [0.014, -0.001, 45.078]], "species": ["Sb", "Sb", "La", "La", "Si", "Si", "Si", "Si", "C", "C", "C", "C", "Si", "Si", "Si", "Si", "C", "C", "C", "C", "Si", "Si", "Si", "Si", "C", "C", "C", "C", "Si", "Si", "Si", "Si", "C", "C", "C", "C", "Si", "Si", "Si", "Si", "C", "C", "C", "C", "Si", "Si", "Si", "Si", "C", "C", "C", "C", "Si", "Si", "Si", "Si", "C", "C", "C", "C", "Si", "Si", "Si", "Si", "C", "C", "C", "C", "Si", "Si", "Si", "Si", "C", "C", "C", "C", "Si", "Si", "Si", "Si", "C", "C", "C", "C", "Si", "Si", "Si", "Si", "La", "La", "La", "Sb", "Sb", "La", "La", "La", "La", "Sb", "Sb", "La", "La", "La", "La", "Sb", "Sb", "La", "La", "La", "La"], "cartesian_positions_angstrom": [[4.576, 4.589, -15.038], [1.567, 1.572, -15.038], [6.153, 6.159, -12.599], [3.076, 3.078, -12.227], [1.284, 1.506, -10.332], [4.868, 4.66, -10.334], [1.283, 4.664, -10.33], [4.875, 1.503, -10.328], [4.617, 3.084, -9.299], [1.536, 3.084, -9.298], [1.519, 0.006, -9.215], [4.637, 6.16, -9.216], [3.077, 3.082, -8.208], [3.078, 6.161, -8.184], [6.156, 3.083, -8.169], [0.0, 6.161, -8.115], [3.078, 1.552, -7.102], [3.078, 4.612, -7.104], [-0.001, 1.557, -7.067], [-0.001, 4.608, -7.067], [4.61, 1.548, -5.989], [1.546, 4.613, -5.99], [4.61, 4.613, -5.99], [1.545, 1.547, -5.99], [1.542, 0.001, -4.906], [1.542, 3.08, -4.897], [4.614, 0.001, -4.906], [4.614, 3.081, -4.897], [3.079, 3.079, -3.81], [3.079, 0.0, -3.81], [6.157, 3.079, -3.81], [6.157, 0.0, -3.81], [3.079, 4.618, -2.721], [3.079, 1.539, -2.721], [6.157, 4.618, -2.721], [6.157, 1.539, -2.721], [4.618, 1.539, -1.633], [4.618, 4.618, -1.633], [1.539, 1.539, -1.633], [1.539, 4.618, -1.633], [4.618, 3.079, -0.544], [4.618, 0.0, -0.544], [1.539, 3.079, -0.544], [1.539, 0.0, -0.544], [0.0, 0.0, 0.544], [0.0, 3.079, 0.544], [3.079, 0.0, 0.544], [3.079, 3.079, 0.544], [0.0, 1.539, 1.633], [0.0, 4.618, 1.633], [3.079, 1.539, 1.633], [3.079, 4.618, 1.633], [1.539, 4.618, 2.721], [1.539, 1.539, 2.721], [4.618, 4.618, 2.721], [4.618, 1.539, 2.721], [1.539, 0.0, 3.81], [1.539, 3.079, 3.81], [4.618, 0.0, 3.81], [4.618, 3.079, 3.81], [3.079, 3.076, 4.893], [3.079, -0.002, 4.897], [6.158, 3.076, 4.896], [6.158, -0.002, 4.9], [3.079, 1.541, 5.987], [3.079, 4.611, 5.987], [6.157, 1.541, 5.994], [6.157, 4.611, 5.994], [1.544, 4.605, 7.076], [4.614, 4.606, 7.076], [1.544, 1.543, 7.076], [4.614, 1.544, 7.076], [4.612, 6.153, 8.154], [1.546, 6.152, 8.154], [1.547, 3.074, 8.192], [4.609, 3.075, 8.192], [6.157, 6.152, 9.214], [3.079, 6.151, 9.237], [6.157, 3.073, 9.269], [3.079, 3.072, 9.301], [6.154, 4.616, 10.323], [0.003, 1.53, 10.323], [3.081, 1.521, 10.372], [3.078, 4.623, 10.373], [1.521, 4.932, 11.4], [4.637, 1.219, 11.402], [1.529, 1.22, 11.408], [4.631, 4.924, 11.41], [0.024, 3.069, 13.347], [3.064, 3.077, 13.435], [6.149, 6.151, 13.846], [1.549, 1.608, 16.197], [4.598, 4.537, 16.197], [1.542, 4.649, 17.135], [4.61, 1.499, 17.137], [4.616, 4.605, 19.629], [1.542, 1.54, 19.627], [1.536, 4.616, 20.527], [4.619, 1.528, 20.526], [3.078, -0.006, 23.114], [6.158, 3.072, 23.111], [3.082, 3.077, 23.112], [6.16, -0.002, 23.113], [1.538, 4.614, 25.702], [4.622, 1.531, 25.703], [4.617, 4.611, 26.599], [1.546, 1.539, 26.599], [1.535, 4.624, 29.087], [4.636, 1.53, 29.09]]}, "structure_relaxed_in_r2scan": {"lattice_angstrom": [[6.157, 0.0, 0.0], [0.0, 6.157, 0.0], [-0.016, 0.015, 45.304]], "species": ["Sb", "Sb", "La", "La", "Si", "Si", "Si", "Si", "C", "C", "C", "C", "Si", "Si", "Si", "Si", "C", "C", "C", "C", "Si", "Si", "Si", "Si", "C", "C", "C", "C", "Si", "Si", "Si", "Si", "C", "C", "C", "C", "Si", "Si", "Si", "Si", "C", "C", "C", "C", "Si", "Si", "Si", "Si", "C", "C", "C", "C", "Si", "Si", "Si", "Si", "C", "C", "C", "C", "Si", "Si", "Si", "Si", "C", "C", "C", "C", "Si", "Si", "Si", "Si", "C", "C", "C", "C", "Si", "Si", "Si", "Si", "C", "C", "C", "C", "Si", "Si", "Si", "Si", "La", "La", "La", "Sb", "Sb", "La", "La", "La", "La", "Sb", "Sb", "La", "La", "La", "La", "Sb", "Sb", "La", "La", "La", "La"], "cartesian_positions_angstrom": [[4.614, 4.59, -15.046], [1.537, 1.576, -15.044], [6.157, 6.158, -12.559], [3.078, 3.081, -12.403], [1.332, 1.536, -10.361], [4.825, 4.623, -10.361], [1.325, 4.625, -10.358], [4.833, 1.535, -10.358], [4.632, 3.079, -9.269], [1.525, 3.08, -9.269], [1.518, 0.001, -9.256], [4.638, 6.158, -9.257], [3.079, 3.079, -8.204], [3.078, 6.158, -8.211], [6.157, 3.079, -8.155], [-0.0, 6.158, -8.144], [3.078, 1.54, -7.102], [3.079, 4.618, -7.103], [0.001, 1.544, -7.06], [-0.001, 4.614, -7.06], [4.609, 1.54, -5.992], [1.548, 4.618, -5.993], [4.608, 4.618, -5.992], [1.549, 1.539, -5.991], [1.542, -0.001, -4.898], [1.543, 3.08, -4.898], [4.615, 0.001, -4.898], [4.614, 3.079, -4.898], [3.079, 3.079, -3.81], [3.079, 0.0, -3.81], [6.157, 3.079, -3.81], [6.157, 0.0, -3.81], [3.079, 4.618, -2.721], [3.079, 1.539, -2.721], [6.157, 4.618, -2.721], [6.157, 1.539, -2.721], [4.618, 1.539, -1.633], [4.618, 4.618, -1.633], [1.539, 1.539, -1.633], [1.539, 4.618, -1.633], [4.618, 3.079, -0.544], [4.618, 0.0, -0.544], [1.539, 3.079, -0.544], [1.539, 0.0, -0.544], [0.0, 0.0, 0.544], [0.0, 3.079, 0.544], [3.079, 0.0, 0.544], [3.079, 3.079, 0.544], [0.0, 1.539, 1.633], [0.0, 4.618, 1.633], [3.079, 1.539, 1.633], [3.079, 4.618, 1.633], [1.539, 4.618, 2.721], [1.539, 1.539, 2.721], [4.618, 4.618, 2.721], [4.618, 1.539, 2.721], [1.539, 0.0, 3.81], [1.539, 3.079, 3.81], [4.618, 0.0, 3.81], [4.618, 3.079, 3.81], [3.078, 3.078, 4.901], [3.078, -0.002, 4.907], [6.157, 3.077, 4.894], [6.157, -0.002, 4.9], [3.083, 1.543, 5.999], [3.079, 4.611, 6.0], [6.157, 1.544, 5.983], [6.159, 4.61, 5.983], [1.532, 4.607, 7.083], [4.628, 4.606, 7.081], [1.532, 1.546, 7.079], [4.629, 1.546, 7.085], [4.634, 6.153, 8.151], [1.528, 6.157, 8.152], [1.54, 3.074, 8.193], [4.621, 3.078, 8.196], [6.159, 6.154, 9.267], [3.082, 6.151, 9.196], [6.162, 3.075, 9.301], [3.078, 3.075, 9.295], [6.163, 4.613, 10.391], [-0.004, 1.538, 10.388], [3.083, 1.496, 10.314], [3.084, 4.651, 10.318], [1.592, 4.918, 11.453], [4.568, 1.259, 11.442], [1.592, 1.232, 11.436], [4.574, 4.876, 11.441], [0.047, 3.026, 13.173], [3.027, 3.154, 13.829], [6.046, 6.205, 13.913], [1.477, 1.632, 16.249], [4.595, 4.603, 16.292], [1.52, 4.69, 17.248], [4.562, 1.542, 17.248], [4.577, 4.662, 19.671], [1.542, 1.539, 19.662], [1.51, 4.624, 20.689], [4.615, 1.575, 20.684], [3.061, 0.014, 23.279], [6.129, 3.09, 23.275], [3.067, 3.096, 23.206], [6.148, 0.034, 23.204], [1.518, 4.631, 25.793], [4.609, 1.562, 25.798], [4.593, 4.644, 26.827], [1.533, 1.549, 26.834], [1.531, 4.657, 29.212], [4.591, 1.538, 29.215]]}}, {"contact_face": "(001)", "contact_strains_percent": [4.6, 4.6], "area_angstrom2": 47.4, "formula": "C45La18Sb8Si52", "electron_barrier_eV": 0.24, "hole_barrier_eV": 1.98, "interface_energy_J_per_m2": 1.51, "rough_electron_barriers_at_the_semiconductors_upper_and_lower_faces_from_the_field_in_its_middle_eV": [0.43, 0.05], "k_mesh": [4, 4, 1], "largest_force_eV_per_angstrom": 0.141, "relaxation_settled": true, "thickest_mixed_layer_angstrom": 0.0, "contact_atoms": 26, "contact_atoms_over_3.6_angstrom_from_the_semiconductors": 20, "structure_from_the_learned_potential": {"lattice_angstrom": [[3.079, 6.157, 0.0], [-6.157, 3.079, 0.0], [2.32, -2.331, 42.214]], "species": ["La", "La", "Sb", "Sb", "La", "La", "Si", "Si", "Si", "Si", "Si", "Si", "Si", "C", "C", "C", "C", "C", "Si", "Si", "Si", "Si", "Si", "C", "C", "C", "C", "C", "Si", "Si", "Si", "Si", "Si", "C", "C", "C", "C", "C", "Si", "Si", "Si", "Si", "Si", "C", "C", "C", "C", "C", "Si", "Si", "Si", "Si", "Si", "C", "C", "C", "C", "C", "Si", "Si", "Si", "Si", "Si", "C", "C", "C", "C", "C", "Si", "Si", "Si", "Si", "Si", "C", "C", "C", "C", "C", "Si", "Si", "Si", "Si", "Si", "C", "C", "C", "C", "C", "Si", "Si", "Si", "Si", "Si", "C", "C", "C", "C", "C", "Si", "Si", "Si", "Si", "Si", "La", "La", "La", "La", "Sb", "Sb", "La", "La", "La", "La", "Sb", "Sb", "La", "La", "La", "La", "Sb", "Sb", "La", "La"], "cartesian_positions_angstrom": [[-2.439, 3.94, -15.574], [2.429, 5.326, -15.59], [-0.718, 6.959, -15.612], [0.699, 2.302, -15.616], [-0.17, 6.502, -12.558], [0.149, 2.728, -12.548], [-3.227, 7.538, -12.188], [-2.93, 4.79, -12.191], [-1.561, 1.541, -10.386], [-4.661, 4.595, -10.348], [-1.483, 7.728, -10.347], [1.431, 4.614, -10.319], [-1.432, 4.631, -10.322], [-1.532, 3.082, -9.269], [1.528, 6.163, -9.265], [-4.618, 3.084, -9.262], [-1.53, 6.176, -9.264], [1.53, 3.067, -9.264], [-3.079, 6.16, -8.181], [3.073, 6.161, -8.173], [-3.074, 3.083, -8.172], [-0.003, 3.071, -8.157], [0.001, 6.17, -8.154], [-3.079, 4.622, -7.093], [-3.08, 7.699, -7.094], [-0.002, 4.62, -7.085], [-3.077, 1.549, -7.081], [-0.004, 1.536, -7.082], [-4.617, 4.618, -5.99], [-1.542, 7.699, -5.99], [-1.541, 4.62, -5.989], [1.54, 4.618, -5.99], [-1.54, 1.541, -5.984], [-4.618, 3.08, -4.904], [1.54, 3.079, -4.904], [1.539, 6.157, -4.903], [-1.54, 3.081, -4.902], [-1.54, 6.159, -4.904], [0.0, 6.157, -3.81], [-3.079, 3.079, -3.81], [-3.079, 6.157, -3.81], [0.0, 0.0, -3.81], [0.0, 3.079, -3.81], [-3.079, 1.539, -2.721], [-3.079, 4.618, -2.721], [-3.079, 7.696, -2.721], [0.0, 1.539, -2.721], [0.0, 4.618, -2.721], [1.539, 4.618, -1.633], [-1.539, 1.539, -1.633], [-1.539, 4.618, -1.633], [-1.539, 7.696, -1.633], [-4.618, 4.618, -1.633], [1.539, 6.157, -0.544], [-1.539, 3.079, -0.544], [-1.539, 6.157, -0.544], [-4.618, 3.079, -0.544], [1.539, 3.079, -0.544], [-3.079, 6.157, 0.544], [0.0, 0.0, 0.544], [0.0, 3.079, 0.544], [0.0, 6.157, 0.544], [-3.079, 3.079, 0.544], [-3.079, 7.696, 1.633], [0.0, 1.539, 1.633], [0.0, 4.618, 1.633], [-3.079, 1.539, 1.633], [-3.079, 4.618, 1.633], [-1.539, 4.618, 2.721], [-1.539, 7.696, 2.721], [-4.618, 4.618, 2.721], [1.539, 4.618, 2.721], [-1.539, 1.539, 2.721], [-1.539, 6.157, 3.81], [-4.618, 3.079, 3.81], [1.539, 3.079, 3.81], [1.539, 6.157, 3.81], [-1.539, 3.079, 3.81], [0.002, 3.071, 4.903], [0.005, 6.151, 4.895], [-3.078, 3.076, 4.891], [-3.083, 6.16, 4.895], [-0.002, 0.004, 4.903], [-3.055, 1.535, 5.979], [-3.101, 4.618, 5.978], [0.004, 4.608, 5.995], [-3.081, 7.702, 5.996], [-0.0, 1.537, 6.017], [-1.51, 7.699, 7.041], [-1.567, 4.609, 7.041], [1.54, 4.615, 7.095], [-4.615, 4.622, 7.102], [-1.541, 1.528, 7.104], [-1.54, 6.154, 8.081], [-4.577, 3.072, 8.162], [-1.578, 3.079, 8.162], [-4.617, 6.15, 8.225], [1.537, 6.157, 8.23], [-3.0, 6.376, 9.222], [-3.021, 8.997, 9.224], [-0.082, 5.933, 9.226], [-0.055, 3.308, 9.226], [-3.077, 3.075, 9.317], [-1.67, 1.06, 11.467], [-4.477, 5.082, 11.47], [-1.974, 7.865, 11.74], [-1.091, 4.428, 11.745], [1.548, 4.599, 14.005], [-3.072, 3.062, 14.142], [-1.528, 6.146, 14.771], [0.01, 1.525, 14.811], [-3.068, 3.065, 17.354], [1.552, 4.603, 17.298], [-1.532, 6.138, 18.015], [0.006, 1.521, 18.029], [-2.31, 8.447, 20.499], [-0.751, 3.844, 20.497], [0.776, 6.898, 20.5], [-3.841, 5.38, 20.501], [-1.521, 6.132, 23.106], [-0.001, 1.527, 23.102], [-3.08, 3.072, 23.546], [1.567, 4.594, 23.552]]}, "structure_relaxed_in_r2scan": {"lattice_angstrom": [[3.079, 6.157, 0.0], [-6.157, 3.079, 0.0], [2.22, -2.383, 42.214]], "species": ["La", "La", "Sb", "Sb", "La", "La", "Si", "Si", "Si", "Si", "Si", "Si", "Si", "C", "C", "C", "C", "C", "Si", "Si", "Si", "Si", "Si", "C", "C", "C", "C", "C", "Si", "Si", "Si", "Si", "Si", "C", "C", "C", "C", "C", "Si", "Si", "Si", "Si", "Si", "C", "C", "C", "C", "C", "Si", "Si", "Si", "Si", "Si", "C", "C", "C", "C", "C", "Si", "Si", "Si", "Si", "Si", "C", "C", "C", "C", "C", "Si", "Si", "Si", "Si", "Si", "C", "C", "C", "C", "C", "Si", "Si", "Si", "Si", "Si", "C", "C", "C", "C", "C", "Si", "Si", "Si", "Si", "Si", "C", "C", "C", "C", "C", "Si", "Si", "Si", "Si", "Si", "La", "La", "La", "La", "Sb", "Sb", "La", "La", "La", "La", "Sb", "Sb", "La", "La", "La", "La", "Sb", "Sb", "La", "La"], "cartesian_positions_angstrom": [[-2.331, 3.907, -15.716], [2.357, 5.336, -15.688], [-0.734, 6.964, -15.77], [0.77, 2.262, -15.784], [-0.207, 6.605, -12.728], [0.215, 2.562, -12.746], [-3.227, 7.477, -12.205], [-2.933, 4.856, -12.205], [-1.547, 1.54, -10.401], [-4.737, 4.609, -10.338], [-1.414, 7.709, -10.341], [1.397, 4.599, -10.338], [-1.4, 4.636, -10.338], [-1.531, 3.084, -9.269], [1.529, 6.152, -9.27], [-4.617, 3.079, -9.262], [-1.531, 6.167, -9.24], [1.531, 3.07, -9.24], [-3.079, 6.159, -8.174], [3.071, 6.145, -8.178], [-3.072, 3.091, -8.176], [-0.006, 3.07, -8.153], [0.006, 6.166, -8.153], [-3.08, 4.622, -7.083], [-3.074, 7.694, -7.082], [-0.003, 4.618, -7.076], [-3.071, 1.551, -7.081], [-0.009, 1.528, -7.082], [-4.62, 4.616, -5.992], [-1.536, 7.702, -5.989], [-1.542, 4.619, -5.986], [1.54, 4.616, -5.99], [-1.54, 1.538, -5.984], [-4.618, 3.082, -4.901], [1.539, 3.077, -4.903], [1.539, 6.154, -4.9], [-1.539, 3.078, -4.9], [-1.539, 6.16, -4.903], [0.0, 6.157, -3.81], [-3.079, 3.079, -3.81], [-3.079, 6.157, -3.81], [0.0, 0.0, -3.81], [0.0, 3.079, -3.81], [-3.079, 1.539, -2.721], [-3.079, 4.618, -2.721], [-3.079, 7.696, -2.721], [0.0, 1.539, -2.721], [0.0, 4.618, -2.721], [1.539, 4.618, -1.633], [-1.539, 1.539, -1.633], [-1.539, 4.618, -1.633], [-1.539, 7.696, -1.633], [-4.618, 4.618, -1.633], [1.539, 6.157, -0.544], [-1.539, 3.079, -0.544], [-1.539, 6.157, -0.544], [-4.618, 3.079, -0.544], [1.539, 3.079, -0.544], [-3.079, 6.157, 0.544], [0.0, 0.0, 0.544], [0.0, 3.079, 0.544], [0.0, 6.157, 0.544], [-3.079, 3.079, 0.544], [-3.079, 7.696, 1.633], [0.0, 1.539, 1.633], [0.0, 4.618, 1.633], [-3.079, 1.539, 1.633], [-3.079, 4.618, 1.633], [-1.539, 4.618, 2.721], [-1.539, 7.696, 2.721], [-4.618, 4.618, 2.721], [1.539, 4.618, 2.721], [-1.539, 1.539, 2.721], [-1.539, 6.157, 3.81], [-4.618, 3.079, 3.81], [1.539, 3.079, 3.81], [1.539, 6.157, 3.81], [-1.539, 3.079, 3.81], [0.002, 3.077, 4.902], [-0.001, 6.152, 4.896], [-3.076, 3.08, 4.894], [-3.08, 6.159, 4.898], [-0.002, 0.002, 4.9], [-3.081, 1.537, 5.97], [-3.064, 4.62, 5.98], [-0.006, 4.615, 5.998], [-3.1, 7.698, 5.989], [0.018, 1.54, 5.991], [-1.548, 7.707, 7.047], [-1.542, 4.618, 7.096], [1.52, 4.62, 7.101], [-4.583, 4.61, 7.077], [-1.54, 1.537, 7.051], [-1.551, 6.181, 8.15], [-4.594, 3.069, 8.145], [-1.555, 3.065, 8.157], [-4.607, 6.136, 8.191], [1.526, 6.174, 8.161], [-3.053, 6.338, 9.273], [-3.061, 9.314, 9.238], [-0.027, 6.371, 9.26], [-0.034, 2.863, 9.24], [-3.08, 2.867, 9.307], [-1.8, 0.913, 11.854], [-4.58, 4.992, 11.555], [-2.229, 7.772, 11.837], [-1.038, 4.416, 11.731], [1.383, 4.457, 14.07], [-3.255, 2.997, 14.107], [-1.661, 6.004, 14.556], [-0.315, 1.423, 14.652], [-3.202, 3.024, 17.32], [1.439, 4.53, 17.31], [-1.624, 6.094, 17.836], [-0.088, 1.487, 18.006], [-2.158, 8.257, 20.378], [-1.099, 3.913, 20.372], [0.537, 6.639, 20.354], [-3.794, 5.572, 20.355], [-1.625, 6.088, 22.98], [-0.069, 1.486, 22.857], [-3.145, 3.012, 23.361], [1.462, 4.56, 23.372]]}}], "notes_on_the_results": {"notes": ["the search could add or remove atoms at the chemical potentials given, as if from a reservoir, and the interface energy includes what that gained; had the two crystals been their only source, with pure elements left over, the same cells would give 2.03 J/m², or less if those elements reacted in turn"]}, "run_times": ["structure search with the learned potential PET-MAD, 2 runs (109 to 123 atoms): 447 s each on 16 vCPUs (Intel Xeon).", "r²SCAN relaxation in our DFT code, 2 runs (109 to 123 atoms): 122 to 291 s each on 16 vCPUs (AMD EPYC).", "r²SCAN single point in our DFT code (109 atoms): 358 s on 16 vCPUs (Intel Xeon).", "r²SCAN single point in our DFT code (123 atoms): 92 s on 16 vCPUs (Intel Xeon)."]}